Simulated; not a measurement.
{"formula": "V5W4Zn", "space_group": "P4/mmm", "property": "orbital make-up of the electronic states", "method": {"name": "r²SCAN, with Löwdin's projections of the states", "program": "our DFT code", "known_error": "In our tests on 61 crystals, our DFT code and VASP agreed within 0.05 eV on a centre and 1 point on a share nine times in ten, but another choice of orbitals often changes a share by 10 to 60% of itself, and typically moves a centre by 0.1 eV, or by 0.3 for an early metal's d and 0.7 for a metal's p."}, "notes": ["Our DFT code projects the states on free atoms' orbitals, made orthogonal by Löwdin's method, and our own script averages over energy, so counts and shares are approximate.", "A shell's centre is the mean energy of the middle 80% of its filled states, over all its element's atoms, and its marks are the means around their 10% and 90% points. Its count includes its share of the bonds, so a formally empty shell has one too.", "In our tests against measurement (in arXiv:1505.05245 and arXiv:2007.11150), r²SCAN put the d states of Zn and Cd 1.6 to 3.2 eV too high.", "Energies are from the Fermi level, and states are counted down to −17 eV. A shell may have gaps between its marks, so its centre is a mean and needn't be a level. Weight in a distant band can pull a mark far out, and the centre too.", "Densities of states are of both spins, and are converged to about 5%, except beside narrow peaks and in dips. Those at the Fermi level are averaged over about 0.1 eV, so beside a steep edge they take in its tail.", "The rest of the states lies in shells that aren't named, such as most elements' outer s, or in no orbital, as between the atoms. Most metals' empty p shells aren't projected on, so their neighbours' counts and shares take in part of that weight.", "These states are calculated without spin–orbit coupling, which would split W 5d."], "caution": "The crystal's structure or ground state is in some doubt; see the notes after the results.", "values": {"filled_shells": {"V 3d": {"electrons_per_atom": 4.0, "centre_eV": -1.62, "lower_mark_eV": -3.8, "upper_mark_eV": -0.3}, "W 5d": {"electrons_per_atom": 5.1, "centre_eV": -2.22, "lower_mark_eV": -4.1, "upper_mark_eV": -0.6}, "Zn 3d": {"electrons_per_atom": 9.9, "centre_eV": -7.14, "lower_mark_eV": -7.3, "upper_mark_eV": -6.8}}, "states_at_the_fermi_level_per_eV_per_atom": 0.72, "mean_states_per_eV_per_atom_in_ranges_from_the_fermi_level": {"−1.5 to 0 eV": 1.28, "−0.3 to 0 eV": 0.99, "0 to 0.3 eV": 0.53, "0 to 1.5 eV": 0.63}, "shares_at_the_fermi_level_percent": {"V 3d": 56, "W 5d": 28, "the rest": 16}, "states_at_the_fermi_level_per_eV_per_atom_of_its_element": {"V 3d": 0.81, "W 5d": 0.5, "Zn 3d": 0.022}}, "structure": {"cell": {"a": 3.085, "c": 15.047}, "sites": [["V", "1a", 0, 0, 0], ["V", "2g", 0, 0, 0.2035], ["V", "2g", 0, 0, 0.4012], ["W", "2h", 0.5, 0.5, 0.1012], ["W", "2h", 0.5, 0.5, 0.3053], ["Zn", "1d", 0.5, 0.5, 0.5]], "relaxed_in": "r²SCAN", "starting_structure": "a calculated one from the Alexandria database"}, "ground_state": {"method": "r²SCAN", "program": "our DFT code", "energy_above_hull_meV_per_atom": 34, "magnetic_order": "antiferromagnetic"}, "notes_on_the_results": {"notes": ["Within 1.5 eV of the Fermi level the density of states, per eV and atom and averaged over about 0.1 eV, is highest (1.54) at −0.80 eV. It stays above half of that from −2.68 to −0.03 eV, which reaches beyond those 1.5 eV. Within 1.5 eV of the Fermi level it is lowest (0.36) at +0.35 eV.", "The remaining notes are on the crystal's structure and ground state.", "DFT often gives a metal weak moments that the real one lacks, so this one's may not be real."]}, "run_times": {"this_property": ["Our DFT code, r²SCAN single point with density of states (10 atoms, 432 k-points, 2,205-point k-mesh for the density of states, spin-polarised): 87 s on 16 vCPUs (AMD EPYC)."]}}